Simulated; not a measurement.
{"formula": "Au2SbSe", "space_group": "Cm", "property": "orbital make-up of the electronic states", "method": {"name": "r²SCAN, with Löwdin's projections of the states", "program": "our DFT code", "known_error": "In our tests on 61 crystals, our DFT code and VASP agreed within 0.05 eV on a centre and 1 point on a share nine times in ten, but another choice of orbitals often changes a share by 10 to 60% of itself, and typically moves a centre by 0.1 eV, or by 0.3 for an early metal's d and 0.7 for a metal's p."}, "notes": ["Our DFT code projects the states on free atoms' orbitals, made orthogonal by Löwdin's method, and our own script averages over energy, so counts and shares are approximate.", "A shell's centre is the mean energy of the middle 80% of its filled states, over all its element's atoms, and its marks are the means around their 10% and 90% points. Its count includes its share of the bonds, so a formally empty shell has one too.", "Energies are from the Fermi level, and states are counted down to −12 eV, or −17 for Sb 5s, Sb 5p and Se 4p. A shell may have gaps between its marks, so its centre is a mean and needn't be a level. Weight in a distant band can pull a mark far out, and the centre too.", "Densities of states are of both spins, and are converged to about 5%, except beside narrow peaks and in dips. Those at the Fermi level are averaged over about 0.1 eV, so beside a steep edge they take in its tail.", "The rest of the states lies in shells that aren't named, such as most elements' outer s, or in no orbital, as between the atoms. Most metals' empty p shells aren't projected on, so their neighbours' counts and shares take in part of that weight.", "These states are calculated without spin–orbit coupling, which would split Au 5d, Sb 5p and Se 4p."], "structure": {"cell": {"a": 7.913, "b": 4.163, "c": 6.551, "beta": 116.07}, "sites": [["Au", "2a", 0, 0, 0], ["Au", "2a", 0.2857, 0, 0.7647], ["Sb", "2a", 0.5752, 0, 0.5538], ["Se", "2a", 0.6786, 0, 0.221]], "relaxed_in": "r²SCAN", "starting_structure": "a calculated one from the Alexandria database"}, "values": {"filled_shells": {"Au 5d": {"electrons_per_atom": 9.6, "centre_eV": -4.08, "lower_mark_eV": -5.8, "upper_mark_eV": -2.5}, "Sb 5s": {"electrons_per_atom": 1.9, "centre_eV": -8.8, "lower_mark_eV": -11.0, "upper_mark_eV": -2.6}, "Sb 5p": {"electrons_per_atom": 3.1, "centre_eV": -3.1, "lower_mark_eV": -6.7, "upper_mark_eV": -0.5}, "Se 4p": {"electrons_per_atom": 4.5, "centre_eV": -3.28, "lower_mark_eV": -6.2, "upper_mark_eV": -0.7}}, "states_at_the_fermi_level_per_eV_per_atom": 0.27, "mean_states_per_eV_per_atom_in_ranges_from_the_fermi_level": {"−1.5 to 0 eV": 0.5, "−0.3 to 0 eV": 0.35, "0 to 0.3 eV": 0.18, "0 to 1.5 eV": 0.21}, "shares_at_the_fermi_level_percent": {"Se 4p": 34, "Sb 5p": 33, "Au 5d": 16, "Sb 5s": 3, "the rest": 14}, "states_at_the_fermi_level_per_eV_per_atom_of_its_element": {"Au 5d": 0.089, "Sb 5s": 0.034, "Sb 5p": 0.36, "Se 4p": 0.37}}, "ground_state": {"method": "r²SCAN", "program": "our DFT code", "energy_above_hull_meV_per_atom": 94, "magnetic_order": "none"}, "notes_on_the_results": {"notes": ["Within 1.5 eV of the Fermi level the density of states, per eV and atom and averaged over about 0.1 eV, is highest (0.66) at −0.70 eV. Within 1.5 eV of the Fermi level it is lowest (0.14) at +0.30 eV."]}, "run_times": {"this_property": ["Our DFT code, r²SCAN single point with density of states (4 atoms, 10×10×10 k-mesh, 18×18×18 k-mesh for the density of states): 52 s on 16 vCPUs (AMD EPYC)."]}}